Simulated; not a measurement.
{"material": "amorphous SiO₂/largely crystalline HfO₂ with an oxide layer of 75% Yb and 25% In", "family": "dipole layers between amorphous silica and largely crystalline hafnia", "design": {"dopant": "Yb", "codopant": "In", "share": 25}, "added_cations_1e14_per_cm2": {"In": 1.81, "Yb": 5.44}, "method": "Learned potentials made this structure. NEP89 quenched the two films, and PET-MAD relaxed them, and then, with every mass set to 25 u, melted the middle of the stack at 5000 K, held it at 3200 K for 4.5 ps, cooled it to 1400 K in 9 ps and then to 100 K, and relaxed it. r²SCAN in VASP at 420 eV (PAW, Γ point, dipole correction) then relaxed it for up to 12 steps, towards 0.12 eV/Å. Atoms tagged 0 stayed where the potentials put them, and those tagged 2 moved as one body. A threshold shift is the vacuum step of a blank, which is the same stack with a layer of HfO₂, less this stack's. The learned potential is poor for open 4f shells, so it melted Lu in place of Yb, and only the DFT relaxation tells the two apart. There Yb is trivalent, with its 4f electrons held in the core, so their levels are left out of the gap. Our DFT code has no PAW file of Eu, Gd or Yb with 4f in the core, so VASP calculated these cells. The undoped ones are our DFT code's.", "check_against_measurements": "This method missed its check: for six elements, differences between mean shifts were 0.32 V off, where 0.25 was allowed and predicting no change gives 0.44. That supports a large change's direction, and not its size. The other quantities are unchecked. No measured shift was compared for In. No measured shift was compared for Yb.", "limits": "There is no silicon channel, gate metal or fixed charge, and the layer was put at the interface by hand. The potentials have no explicit long-range electrostatics. PET-MAD's energies favour large dipoles more than r²SCAN's do, so it probably exaggerates differences between layers. The slab's free faces can set its gap. The melt's height is fixed by an assumed volume for each oxide, which the added thickness mostly repeats.", "note": "This is one small glass. Its step scatters from glass to glass by 0.6 to 1.2 V, depending on the layer, so only the mean of many is a prediction. A state's shares are of its weight inside VASP's PAW spheres, and another division would give other shares.", "zero_of_the_shifts": "The blank only adds HfO₂ to HfO₂, which should shift nothing, yet its vacuum step lies 0.26 ± 0.05 V from that of the stack with no layer, for an unknown cause. So the zero of these shifts is unsure by about that much, and those from the blank were mostly more negative than the measured ones. This layer's mean shift is negative from the blank and positive from the stack with no layer, so the calculation doesn't show which way it moves a threshold.", "threshold_shift_of_all_cells_V": {"mean": -0.165, "standard_error": 0.072, "cells": 125, "mean_from_the_stack_with_no_layer": 0.103}, "r2SCAN": {"vacuum_step_hafnia_less_silica_eV": -1.598, "slab_gap_eV": 4.263, "highest_filled_state_shares": {"O": 0.95, "Si": 0.01, "Hf": 0.02, "Yb": 0.03, "In": 0.0}, "lowest_empty_state_shares": {"O": 0.31, "Si": 0.02, "Hf": 0.39, "Yb": 0.07, "In": 0.21}, "threshold_shift_V": 0.229, "largest_force_left_eV_per_angstrom": 0.594, "dopants": {"In": {"effective_coordination_number": 5.56, "oxygen_bond_angstrom": 2.156, "share_of_its_oxygens_on_Si": 0.33, "share_of_its_oxygens_on_Hf": 0.67}, "Yb": {"effective_coordination_number": 5.09, "oxygen_bond_angstrom": 2.19, "share_of_its_oxygens_on_Si": 0.35, "share_of_its_oxygens_on_Hf": 0.69}}, "Si_O_Si_bridges": 42, "oxygens_on_one_Si": 12, "O_O_bonds": 0}, "structure_from_the_learned_potentials": {"cell_angstrom": [10.5, 10.5, 29.0], "elements": "O O Si O O O O Si Si O O Si O O O Si O O Si Si Si O O Si O O O Si O O Si Si O O O O O Si Si O O O Si Si O O Si O O Si O O O O O O O O O Si O Si Si O O O O Si Si O O Si Hf O O O Hf Hf O O O Hf O Hf O Hf Hf O O Hf Hf O O O O Hf O O O O Hf Hf O Hf Hf O O O O O O O O O Hf Hf Hf Hf O O O O O Hf O O Hf O O O O Hf O O O Hf Hf O O O Hf O O O O O Yb Yb Yb O In In O O O O O Yb Yb O O O O Yb", "tags": "10001011101011000110110111110011001110110101000100010101111001010000100011221212111121222222212221121212211211221112122212211111111212221122122111111111111111111111", "positions_angstrom": [[0.618, 3.234, 11.962], [0.514, 7.755, 7.996], [7.578, 5.099, 6.035], [5.448, 2.96, 7.389], [10.259, 0.73, 11.847], [6.96, 9.418, 5.818], [2.892, 9.696, 15.497], [0.351, 4.63, 12.706], [2.844, 0.444, 9.544], [1.35, 4.02, 5.45], [3.864, 9.372, 13.17], [0.034, 3.964, 6.435], [1.728, 1.346, 10.303], [5.571, 8.498, 11.306], [3.249, 5.728, 5.681], [6.077, 6.374, 8.288], [7.47, 6.648, 5.461], [9.646, 6.228, 9.525], [1.036, 1.659, 11.751], [3.808, 7.034, 6.445], [5.021, 3.835, 11.165], [6.191, 6.387, 9.925], [5.039, 7.69, 5.616], [7.797, 1.61, 14.316], [1.598, 5.666, 12.348], [7.975, 10.037, 10.493], [9.539, 5.347, 12.03], [6.452, 7.128, 11.358], [6.71, 7.757, 7.722], [0.316, 5.029, 7.626], [7.913, 0.614, 9.314], [4.062, 8.97, 11.621], [4.504, 6.445, 7.819], [2.979, 3.756, 7.522], [9.089, 7.745, 14.74], [3.702, 10.18, 10.673], [8.994, 2.2, 15.216], [4.164, 3.02, 8.346], [9.439, 6.632, 11.06], [2.445, 7.351, 14.295], [4.05, 3.232, 5.198], [1.755, 6.171, 9.726], [5.555, 2.891, 5.782], [3.544, 8.561, 14.562], [9.461, 0.794, 8.629], [3.743, 1.508, 8.754], [9.966, 0.881, 7.099], [6.662, 4.161, 11.324], [0.534, 10.145, 6.787], [2.902, 4.169, 5.93], [2.411, 9.718, 8.526], [7.603, 2.049, 10.046], [6.595, 4.036, 5.27], [6.125, 6.526, 12.84], [0.008, 2.388, 6.822], [7.795, 2.07, 12.734], [8.097, 7.484, 11.448], [4.025, 4.688, 12.028], [3.036, 7.692, 11.428], [0.559, 6.25, 8.637], [9.084, 4.483, 5.869], [6.96, 2.544, 11.434], [1.488, 8.949, 7.44], [4.515, 3.911, 9.63], [8.576, 0.774, 6.289], [6.12, 1.372, 5.607], [6.996, 5.216, 7.57], [7.029, 0.372, 6.544], [1.704, 6.828, 11.22], [2.605, 8.134, 6.554], [6.599, 0.377, 8.168], [6.583, 7.89, 6.097], [1.82, 5.305, 18.417], [0.55, 3.401, 18.406], [6.551, 5.451, 23.794], [1.632, 0.203, 21.988], [4.472, 3.664, 19.675], [2.743, 8.95, 22.27], [8.434, 3.808, 17.941], [9.409, 3.701, 21.79], [3.214, 0.062, 18.089], [9.137, 9.476, 15.867], [3.075, 1.961, 20.109], [9.522, 3.846, 19.634], [4.109, 1.953, 23.758], [1.788, 9.111, 18.333], [0.157, 0.199, 23.375], [4.162, 0.203, 21.794], [9.358, 1.952, 23.749], [2.746, 1.952, 22.279], [7.993, 5.45, 22.266], [9.356, 5.455, 23.746], [6.552, 8.946, 23.795], [5.732, 3.493, 17.764], [1.3, 1.951, 23.802], [5.408, 0.197, 23.379], [4.16, 3.7, 21.795], [5.658, 1.993, 19.897], [2.049, 1.343, 12.989], [6.878, 3.698, 21.987], [4.318, 7.184, 19.603], [5.406, 7.197, 23.372], [1.333, 2.013, 16.043], [5.407, 3.698, 23.38], [7.995, 1.949, 22.272], [8.241, 5.41, 20.15], [3.005, 5.438, 20.167], [1.629, 3.7, 21.989], [5.499, 5.404, 19.722], [5.478, 8.879, 19.912], [9.407, 7.199, 21.783], [6.879, 0.199, 21.985], [8.32, 7.189, 18.112], [6.422, 2.147, 15.028], [5.677, 3.813, 15.808], [0.154, 3.7, 23.378], [1.642, 0.576, 14.723], [2.743, 5.452, 22.272], [1.299, 5.453, 23.796], [9.411, 0.204, 21.787], [0.688, 5.538, 16.771], [4.157, 7.198, 21.788], [6.552, 1.947, 23.798], [4.495, 0.185, 19.67], [7.24, 8.828, 16.258], [8.646, 1.906, 19.963], [9.581, 10.493, 19.631], [6.903, 5.356, 15.928], [0.245, 5.608, 19.661], [5.928, 0.137, 18.148], [2.955, 8.968, 20.113], [0.154, 7.2, 23.37], [8.192, 8.953, 20.09], [1.626, 7.201, 21.978], [4.109, 8.948, 23.745], [7.993, 8.949, 22.264], [6.871, 8.846, 18.295], [0.046, 10.042, 14.441], [6.877, 7.2, 21.977], [1.301, 8.947, 23.795], [9.453, 7.162, 19.717], [9.358, 8.951, 23.74], [4.107, 5.453, 23.75], [5.622, 7.26, 17.985], [0.188, 4.717, 14.31], [7.994, 10.477, 14.194], [0.544, 6.945, 15.265], [7.11, 1.869, 18.319], [8.987, 9.797, 12.295], [0.238, 7.645, 11.418], [6.973, 5.515, 18.183], [4.028, 5.935, 13.594], [3.173, 3.848, 18.093], [4.097, 4.539, 15.057], [2.682, 7.192, 18.192], [0.368, 8.641, 16.766], [4.832, 7.665, 14.92], [10.282, 3.568, 16.172], [2.108, 1.934, 18.12], [0.722, 0.446, 18.69], [0.244, 8.692, 19.628], [5.329, 2.238, 11.561], [8.594, 10.434, 17.848], [6.931, 7.211, 14.926]]}, "structure_after_r2SCAN": {"cell_angstrom": [10.5, 10.5, 29.0], "elements": "O O Si O O O O Si Si O O Si O O O Si O O Si Si Si O O Si O O O Si O O Si Si O O O O O Si Si O O O Si Si O O Si O O Si O O O O O O O O O Si O Si Si O O O O Si Si O O Si Hf O O O Hf Hf O O O Hf O Hf O Hf Hf O O Hf Hf O O O O Hf O O O O Hf Hf O Hf Hf O O O O O O O O O Hf Hf Hf Hf O O O O O Hf O O Hf O O O O Hf O O O Hf Hf O O O Hf O O O O O Yb Yb Yb O In In O O O O O Yb Yb O O O O Yb", "tags": "10001011101011000110110111110011001110110101000100010101111001010000100011221212111121222222212221121212211211221112122212211111111212221122122111111111111111111111", "positions_angstrom": [[0.617, 3.22, 11.558], [0.514, 7.755, 7.996], [7.578, 5.099, 6.035], [5.448, 2.96, 7.389], [10.157, 0.724, 11.755], [6.96, 9.418, 5.818], [2.994, 9.315, 15.562], [0.206, 4.453, 12.494], [2.851, 0.428, 9.509], [1.35, 4.02, 5.45], [3.672, 9.367, 13.205], [0.034, 3.964, 6.435], [1.616, 1.243, 10.116], [5.46, 8.391, 11.428], [3.249, 5.728, 5.681], [6.077, 6.374, 8.288], [7.47, 6.648, 5.461], [9.581, 6.258, 9.423], [0.95, 1.607, 11.546], [3.808, 7.034, 6.445], [5.025, 3.743, 11.165], [6.16, 6.362, 9.913], [5.039, 7.69, 5.616], [7.842, 1.266, 14.291], [1.402, 5.651, 12.441], [8.04, 9.895, 10.389], [9.424, 5.213, 11.831], [6.429, 7.078, 11.341], [6.71, 7.757, 7.722], [0.316, 5.029, 7.626], [7.926, 0.557, 9.307], [3.963, 8.934, 11.622], [4.504, 6.445, 7.819], [2.979, 3.756, 7.522], [9.35, 7.325, 14.41], [3.68, 10.167, 10.678], [9.003, 1.704, 15.344], [4.164, 3.02, 8.346], [9.348, 6.57, 10.968], [2.747, 7.057, 14.221], [4.05, 3.232, 5.198], [1.687, 6.099, 9.79], [5.555, 2.891, 5.782], [3.738, 8.315, 14.548], [9.461, 0.794, 8.629], [3.743, 1.508, 8.754], [9.966, 0.881, 7.099], [6.662, 4.063, 11.34], [0.534, 10.145, 6.787], [2.902, 4.169, 5.93], [2.411, 9.718, 8.526], [7.6, 1.932, 10.127], [6.595, 4.036, 5.27], [6.254, 6.339, 12.767], [0.008, 2.388, 6.822], [7.798, 2.035, 12.838], [8.055, 7.457, 11.386], [3.989, 4.632, 11.962], [2.882, 7.719, 11.434], [0.559, 6.25, 8.637], [9.084, 4.483, 5.869], [6.967, 2.449, 11.512], [1.488, 8.949, 7.44], [4.549, 3.87, 9.631], [8.576, 0.774, 6.289], [6.12, 1.372, 5.607], [6.996, 5.216, 7.57], [7.029, 0.372, 6.544], [1.611, 6.777, 11.268], [2.605, 8.134, 6.554], [6.599, 0.377, 8.168], [6.583, 7.89, 6.097], [2.478, 4.745, 17.875], [1.289, 2.878, 18.052], [7.18, 4.896, 23.34], [2.26, -0.352, 21.534], [5.145, 3.118, 19.289], [3.372, 8.395, 21.816], [9.182, 3.381, 17.549], [10.037, 3.146, 21.335], [3.895, -0.455, 17.736], [9.549, 9.007, 15.535], [3.694, 1.474, 19.657], [10.234, 3.342, 19.22], [4.737, 1.398, 23.304], [2.417, 8.61, 17.849], [0.785, -0.355, 22.921], [4.79, -0.351, 21.34], [9.986, 1.398, 23.295], [3.374, 1.398, 21.824], [8.621, 4.895, 21.812], [9.984, 4.901, 23.291], [7.181, 8.391, 23.34], [6.496, 3.065, 17.608], [1.928, 1.396, 23.348], [6.036, -0.358, 22.925], [4.788, 3.145, 21.34], [6.296, 1.449, 19.513], [2.024, 1.318, 12.732], [7.507, 3.144, 21.533], [4.886, 6.665, 19.171], [6.035, 6.643, 22.918], [1.699, 1.513, 15.674], [6.035, 3.144, 22.926], [8.623, 1.395, 21.817], [8.908, 4.873, 19.733], [3.586, 4.832, 19.664], [2.258, 3.146, 21.534], [6.076, 4.935, 19.395], [6.074, 8.339, 19.535], [10.035, 6.645, 21.328], [7.508, -0.356, 21.53], [8.895, 6.654, 17.691], [6.425, 1.698, 15.03], [5.69, 3.39, 15.802], [0.783, 3.146, 22.923], [1.971, 0.171, 14.294], [3.371, 4.898, 21.818], [1.927, 4.898, 23.342], [10.039, -0.35, 21.333], [1.269, 4.939, 16.322], [4.786, 6.643, 21.334], [7.18, 1.392, 23.344], [5.16, -0.311, 19.267], [7.658, 8.438, 15.978], [9.321, 1.384, 19.485], [10.232, 9.947, 19.198], [7.01, 4.836, 15.621], [0.894, 5.13, 19.104], [6.594, -0.368, 17.817], [3.546, 8.39, 19.656], [0.782, 6.645, 22.915], [8.838, 8.406, 19.679], [2.254, 6.646, 21.523], [4.738, 8.394, 23.29], [8.621, 8.395, 21.81], [7.454, 8.32, 17.984], [0.321, 9.731, 14.065], [7.505, 6.645, 21.523], [1.929, 8.393, 23.34], [10.09, 6.632, 19.267], [9.987, 8.396, 23.285], [4.736, 4.898, 23.295], [6.189, 6.759, 17.575], [-0.022, 4.24, 14.066], [8.129, 10.191, 13.948], [0.784, 6.406, 14.91], [7.809, 1.36, 17.806], [9.134, 9.564, 12.133], [0.138, 7.593, 11.377], [7.572, 4.987, 17.844], [4.333, 5.718, 13.599], [3.996, 3.26, 17.486], [4.193, 4.279, 14.981], [3.267, 6.655, 17.709], [0.706, 8.063, 16.349], [5.154, 7.626, 14.747], [10.639, 3.05, 15.903], [2.744, 1.371, 17.657], [1.358, -0.097, 18.222], [0.86, 8.157, 19.136], [5.321, 2.152, 11.607], [9.201, 9.888, 17.486], [7.204, 6.798, 14.802]]}, "run_times": ["melt and quench of 2 cells with the learned potential PET-MAD, 64 runs (164 atoms): 4,088 to 6,541 s each on 4 vCPUs (AMD EPYC).", "r²SCAN relaxation in VASP, 127 runs (164 atoms): 902 to 9,894 s each on 16 vCPUs (AMD EPYC, Intel Xeon).", "HSE06 single point in VASP, 4 runs (164 atoms): 1,234 to 2,274 s each on 16 vCPUs (AMD EPYC).", "r²SCAN relaxation in VASP, with no result as it passed its time limit: 24,004 s on 16 vCPUs (AMD EPYC)."]}